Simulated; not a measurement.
{"formula": "Li2VF5", "space_group": "C2/c", "property": "band gap and magnetic moments under pressure", "method": {"name": "r²SCAN+U (U = 1 eV on V), from cells of slightly less and more volume with the shape and atoms relaxed, at 0 K", "program": "dft", "known_error": "In our tests of r²SCAN on nine mostly stiff crystals without moments, the gap's dE/d ln V was on average 1.0 eV from the measured one and its dE/dP 7 meV per GPa, though a soft crystal's error per GPa can be many times that, and those tests say nothing of a magnet's slopes."}, "notes": ["The remaining notes are on the crystal's structure and ground state.", "In our tests on five chlorides and bromides, the gap in r²SCAN with a U was up to 1.5 eV too narrow. We have tested no fluoride, whose gap may be several eV too narrow.", "r²SCAN+U can choose the wrong magnetic order, or give one to a crystal that really has none."], "caution": "Some of these results are doubtful; see the notes after them.", "structure": {"cell": {"a": 9.97, "b": 5.023, "c": 7.136, "beta": 111.03}, "sites": [["Li", "8f", 0.1367, 0.4895, 0.2325], ["V", "4a", 0, 0, 0], ["F", "4e", 0, 0.8113, 0.25], ["F", "8f", 0.0842, 0.3233, 0.4521], ["F", "8f", 0.1834, 0.1498, 0.1473]], "relaxed_in": "r²SCAN+U (U = 1 eV on V)", "starting_structure": "a calculated one from the Materials Project"}, "values": {"gap_slope_with_pressure_meV_per_GPa": -6.5, "gap_slope_with_log_volume_eV": 0.38, "least_direct_gap_slope_with_log_volume_eV": 0.38, "log_moment_slope_with_log_volume": 0.04, "hydrostatic_bulk_modulus_GPa": 58.0}, "ground_state": {"method": "r²SCAN+U", "program": "dft", "energy_above_hull_meV_per_atom": 2, "band_gap_eV": 1.96, "magnetic_order": "antiferromagnetic"}, "notes_on_the_results": {"notes": ["With 2% less and more volume (steps of 0.02 in ln V), and the shape and atoms relaxed, in the same magnetic order, the pressure changes by +1.21 and −1.11 GPa, which is a bulk modulus of 58.0 GPa. Each 1% of volume changes a by 0.57%, b by 0.23% and c by 0.26%, and the angles too.", "The r²SCAN+U gap changes by −8 meV when squeezed and by +8 meV when stretched, so dE/d ln V is 0.38 eV and dE/dP is −6.5 meV per GPa.", "The gap stays direct, so the least direct gap has nearly the same slope.", "The integral of the spin density's size, which is 0.26 μB per atom, changes by −0.07% when squeezed and by +0.07% when stretched, so d ln m/d ln V is 0.04.", "A slope of under 1 eV in the volume is within the method's error, so even its sign is unsure.", "The remaining notes are on the crystal's structure and ground state.", "Learned potentials relaxed some other structures of this formula and put them higher, and DFT didn't calculate them, so one may still be lower."]}, "run_times": {"this_property": ["r²SCAN+U relaxation in a fixed cell, 7 runs (16 atoms, 240 k-points, spin-polarised): from 46 s (1 step) to 2.0 min (4 steps) on 16 vCPUs (Intel Xeon), summing to 9.0 min.", "r²SCAN+U single point with band energies, 3 runs (16 atoms, 240 k-points, spin-polarised): from 27 s to 33 s (both of those: bands at 102 k-points) on 16 vCPUs (Intel Xeon), summing to 92 s.", "Together these used 2.8 vCPU-hours."]}}